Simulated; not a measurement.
{"formula": "VSb3(PO4)6", "space_group": "P1", "property": "electric field gradients and quadrupole couplings", "method": {"name": "r²SCAN+U (U = 1 eV on V)", "program": "dft", "known_error": "In our tests on 74 crystals, none a known magnet or with a U, 83 quadrupole couplings lay typically 10% from the measured ones, but small ones can be far off, and in four salts with nearly degenerate d orbitals Fe's Mössbauer splittings were mostly 1.6 to 3 times too large."}, "notes": ["The gradients are for atoms at rest. Vzz is the tensor's principal value of largest size. A coupling is the size of eQVzz/h, for the isotope's tabulated quadrupole moment Q (Stone, IAEA, INDC(NDS)-0833, 2021). A site's number counts its element's sites in the structure's order.", "Spin–orbit coupling is left out, which can move the gradients at and beside Sb. In our tests it moved some heavy elements' by next to nothing, and Bi's in Bi₂Se₃ by over half.", "The gradients are those of the magnetic state, whose order, uneven filling of the orbitals or slight distortion can give a site a gradient or an asymmetry that the structure's symmetry forbids. Where it makes a site's atoms differ, the largest is given. An NQR line leaves out the hyperfine field of that order, which would split it.", "The remaining notes are on the crystal's structure and ground state.", "In our tests on oxides, the gap in r²SCAN with a U missed measured ones by 0.5 eV on average, and was about as often too wide as too narrow.", "r²SCAN+U can choose the wrong magnetic order, or give one to a crystal that really has none.", "With a U, an order of the d orbitals can distort a crystal far more than it really does."], "caution": "The crystal's structure or ground state is in some doubt; see the notes after the results.", "structure": {"cell": {"a": 8.294, "b": 8.297, "c": 8.869, "alpha": 117.85, "beta": 90.01, "gamma": 119.97}, "sites": [["V", "1a", 0, 0, 0], ["Sb", "1a", 0.207, 0.4169, 0.6265], ["Sb", "1a", 0.5064, 0.0146, 0.5234], ["Sb", "1a", 0.7136, 0.4292, 0.1452], ["P", "1a", 0.1026, 0.5003, 0.3243], ["P", "1a", 0.3151, 0.2146, 0.8228], ["P", "1a", 0.3944, 0.2181, 0.3231], ["P", "1a", 0.6065, 0.9228, 0.8233], ["P", "1a", 0.8215, 0.9262, 0.3225], ["P", "1a", 0.8972, 0.5049, 0.8224], ["O", "1a", 0.0174, 0.0939, 0.4777], ["O", "1a", 0.033, 0.4225, 0.7749], ["O", "1a", 0.0559, 0.3007, 0.1537], ["O", "1a", 0.0747, 0.4617, 0.4807], ["O", "1a", 0.1182, 0.1014, 0.8429], ["O", "1a", 0.2429, 0.0915, 0.15], ["O", "1a", 0.3156, 0.6946, 0.3733], ["O", "1a", 0.3365, 0.0354, 0.6746], ["O", "1a", 0.3484, 0.3841, 0.7747], ["O", "1a", 0.3763, 0.0557, 0.3737], ["O", "1a", 0.3811, 0.4014, 0.4774], ["O", "1a", 0.3889, 0.7389, 0.7761], ["O", "1a", 0.4806, 0.3534, 0.9989], ["O", "1a", 0.6022, 0.342, 0.3103], ["O", "1a", 0.6365, 0.9748, 0.6745], ["O", "1a", 0.6433, 0.1258, 0.9992], ["O", "1a", 0.6765, 0.9942, 0.3726], ["O", "1a", 0.6967, 0.3352, 0.6737], ["O", "1a", 0.7372, 0.7055, 0.3097], ["O", "1a", 0.7399, 0.859, 0.8425], ["O", "1a", 0.8481, 0.9055, 0.1501], ["O", "1a", 0.8699, 0.5141, 0.9981], ["O", "1a", 0.9664, 0.5717, 0.3103], ["O", "1a", 0.9825, 0.7221, 0.8435]], "relaxed_in": "r²SCAN+U (U = 1 eV on V)", "starting_structure": "a calculated one from the Alexandria database"}, "values": {"sites": {"V": {"Vzz_1e21_V_per_m2": 7.94, "asymmetry": 0.48, "isotope": "51V", "quadrupole_coupling_size_MHz": 9.98, "highest_NQR_line_MHz": 2.09}, "Sb1": {"Vzz_1e21_V_per_m2": 0.31, "asymmetry": 0.5, "Vzz_axis": "at 38° to its shortest bond (to O)", "isotope": "121Sb", "quadrupole_coupling_size_MHz": 4.08, "highest_NQR_line_MHz": 1.17}, "Sb2": {"Vzz_1e21_V_per_m2": -0.44, "asymmetry": 0.28, "Vzz_axis": "towards a neighbouring O", "isotope": "121Sb", "quadrupole_coupling_size_MHz": 5.8, "highest_NQR_line_MHz": 1.71}, "Sb3": {"Vzz_1e21_V_per_m2": -2.45, "asymmetry": 0.1, "Vzz_axis": "at 50° to its shortest bond (to O)", "isotope": "121Sb", "quadrupole_coupling_size_MHz": 32.2, "highest_NQR_line_MHz": 9.64}, "P1": {"Vzz_1e21_V_per_m2": -3.07, "asymmetry": 0.37}, "P2": {"Vzz_1e21_V_per_m2": -3.77, "asymmetry": 0.14}, "P3": {"Vzz_1e21_V_per_m2": -2.97, "asymmetry": 0.4}, "P4": {"Vzz_1e21_V_per_m2": -3.94, "asymmetry": 0.16}, "P5": {"Vzz_1e21_V_per_m2": -3.06, "asymmetry": 0.41}, "P6": {"Vzz_1e21_V_per_m2": -4.01, "asymmetry": 0.15}, "O1": {"Vzz_1e21_V_per_m2": 12.9, "asymmetry": 0.41, "isotope": "17O", "quadrupole_coupling_size_MHz": 8.0, "highest_NQR_line_MHz": 2.33}, "O2": {"Vzz_1e21_V_per_m2": 13.6, "asymmetry": 0.33, "isotope": "17O", "quadrupole_coupling_size_MHz": 8.43, "highest_NQR_line_MHz": 2.48}, "O3": {"Vzz_1e21_V_per_m2": 9.68, "asymmetry": 0.15, "isotope": "17O", "quadrupole_coupling_size_MHz": 5.99, "highest_NQR_line_MHz": 1.79}, "O4": {"Vzz_1e21_V_per_m2": 12.9, "asymmetry": 0.42, "isotope": "17O", "quadrupole_coupling_size_MHz": 7.97, "highest_NQR_line_MHz": 2.31}, "O5": {"Vzz_1e21_V_per_m2": 9.24, "asymmetry": 0.36, "isotope": "17O", "quadrupole_coupling_size_MHz": 5.72, "highest_NQR_line_MHz": 1.67}, "O6": {"Vzz_1e21_V_per_m2": 9.58, "asymmetry": 0.12, "isotope": "17O", "quadrupole_coupling_size_MHz": 5.93, "highest_NQR_line_MHz": 1.77}, "O7": {"Vzz_1e21_V_per_m2": 14.0, "asymmetry": 0.25, "isotope": "17O", "quadrupole_coupling_size_MHz": 8.68, "highest_NQR_line_MHz": 2.57}, "O8": {"Vzz_1e21_V_per_m2": 12.9, "asymmetry": 0.33, "isotope": "17O", "quadrupole_coupling_size_MHz": 7.97, "highest_NQR_line_MHz": 2.34}, "O9": {"Vzz_1e21_V_per_m2": 13.6, "asymmetry": 0.32, "isotope": "17O", "quadrupole_coupling_size_MHz": 8.44, "highest_NQR_line_MHz": 2.48}, "O10": {"Vzz_1e21_V_per_m2": 14.0, "asymmetry": 0.25, "isotope": "17O", "quadrupole_coupling_size_MHz": 8.67, "highest_NQR_line_MHz": 2.57}, "O11": {"Vzz_1e21_V_per_m2": 12.9, "asymmetry": 0.41, "isotope": "17O", "quadrupole_coupling_size_MHz": 7.99, "highest_NQR_line_MHz": 2.33}, "O12": {"Vzz_1e21_V_per_m2": 13.7, "asymmetry": 0.32, "isotope": "17O", "quadrupole_coupling_size_MHz": 8.48, "highest_NQR_line_MHz": 2.49}, "O13": {"Vzz_1e21_V_per_m2": 14.5, "asymmetry": 0.13, "isotope": "17O", "quadrupole_coupling_size_MHz": 8.95, "highest_NQR_line_MHz": 2.67}, "O14": {"Vzz_1e21_V_per_m2": 13.0, "asymmetry": 0.5, "isotope": "17O", "quadrupole_coupling_size_MHz": 8.06, "highest_NQR_line_MHz": 2.32}, "O15": {"Vzz_1e21_V_per_m2": 13.0, "asymmetry": 0.32, "isotope": "17O", "quadrupole_coupling_size_MHz": 8.02, "highest_NQR_line_MHz": 2.36}, "O16": {"Vzz_1e21_V_per_m2": 14.5, "asymmetry": 0.13, "isotope": "17O", "quadrupole_coupling_size_MHz": 8.98, "highest_NQR_line_MHz": 2.69}, "O17": {"Vzz_1e21_V_per_m2": 14.0, "asymmetry": 0.26, "isotope": "17O", "quadrupole_coupling_size_MHz": 8.68, "highest_NQR_line_MHz": 2.57}, "O18": {"Vzz_1e21_V_per_m2": 12.9, "asymmetry": 0.33, "isotope": "17O", "quadrupole_coupling_size_MHz": 7.97, "highest_NQR_line_MHz": 2.34}, "O19": {"Vzz_1e21_V_per_m2": 13.0, "asymmetry": 0.5, "isotope": "17O", "quadrupole_coupling_size_MHz": 8.07, "highest_NQR_line_MHz": 2.32}, "O20": {"Vzz_1e21_V_per_m2": 9.28, "asymmetry": 0.31, "isotope": "17O", "quadrupole_coupling_size_MHz": 5.74, "highest_NQR_line_MHz": 1.69}, "O21": {"Vzz_1e21_V_per_m2": 9.65, "asymmetry": 0.07, "isotope": "17O", "quadrupole_coupling_size_MHz": 5.97, "highest_NQR_line_MHz": 1.79}, "O22": {"Vzz_1e21_V_per_m2": 14.5, "asymmetry": 0.13, "isotope": "17O", "quadrupole_coupling_size_MHz": 8.96, "highest_NQR_line_MHz": 2.68}, "O23": {"Vzz_1e21_V_per_m2": 13.0, "asymmetry": 0.5, "isotope": "17O", "quadrupole_coupling_size_MHz": 8.04, "highest_NQR_line_MHz": 2.31}, "O24": {"Vzz_1e21_V_per_m2": 9.2, "asymmetry": 0.33, "isotope": "17O", "quadrupole_coupling_size_MHz": 5.7, "highest_NQR_line_MHz": 1.67}}}, "ground_state": {"method": "r²SCAN+U", "program": "dft", "energy_above_hull_meV_per_atom": 0, "magnetic_order": "ferromagnetic", "kind_of_order_is_decided_in_this_method": false}, "notes_on_the_results": {"notes": ["By Löwdin's projections, Sb1's p orbital along the axis of Vzz holds 0.55 electrons, and the two across it 0.55 each on average; Sb2's p orbital along the axis of Vzz holds 0.55 electrons, and the two across it 0.55 each on average; Sb3's p orbital along the axis of Vzz holds 0.55 electrons, and the two across it 0.54 each on average. These counts move charge from anions to cations, so they compare only between sites with like neighbours, and to about 0.03 electron. In our tests an imbalance of under 0.2 electron followed the gradient poorly.", "The remaining notes are on the crystal's structure and ground state.", "The crystal's structure is within 0.1 Å of space group R3.", "The crystal's relaxation began in space group R3 with 34 atoms in the primitive cell, and didn't keep that symmetry.", "The magnetic order is undecided, since the lowest states are too close to rank with confidence. The spins lie 8.3 Å or more apart and hardly couple, so they would be paramagnetic at all but the lowest temperatures.", "The electrons with a U may settle in several states, and this is the lowest that a search found in this cell."]}, "run_times": {"this_property": ["r²SCAN+U single point with electric field gradients (34 atoms, 90 k-points, spin-polarised): 1.8 min on 16 vCPUs (AMD EPYC).", "r²SCAN+U single point (34 atoms, 90 k-points, spin-polarised): 2.1 min on 16 vCPUs (AMD EPYC).", "Together these used 63 vCPU-minutes."]}}